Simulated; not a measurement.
{"step": "Ru(C2H5)Cp(CO)2* → Ru(C2H5)(CO)2* + (Cp)*", "covered_by": "NH*, 12 in the cell, or 7.5 a nm²", "abbreviations": {"Cp": "cyclopentadienyl, C5H5"}, "face": "Ru(0001)", "about": "Part of a network of reactions for the thermal atomic layer deposition of Ru on itself. The slab was cut from the crystal at rev-vdW-DF2's lattice (a = 2.711, c = 4.276 Å), and is 6.4 Å thick, with its lowest 50% of atoms held. In rev-vdW-DF2's tests of this slab with Cl, CO and an adatom, a finer k-mesh than the energies' moved an energy of adsorption by up to 0.01 eV (0.5%), a wider cell (where the site was the same) by 0.01 eV (0.6%), and more held layers by 0.07 eV (3.3%), where the percentages are of those energies' mean size.", "method": "Plane-wave PAW DFT in our DFT code. rev-vdW-DF2 made the structures and vibrations, from starts that learned potentials proposed, and r²SCAN+rVV10, optB88-vdW and RPBE are single points on those structures. optB88-vdW is close kin to rev-vdW-DF2, so their agreement shows little. RPBE has no dispersion, so it binds large fragments too weakly, to the slab and to each other. A star marks what is adsorbed. Energies are electronic, with no zero-point energy unless they say so. PET-MAD ran with D3 dispersion. The slab is Ru100, with its lowest 50 atoms held, in a cell of 1.59 nm² by 25 Å, with a dipole correction. Its k-mesh is 2×2 shifted for structures and 3×3 shifted for energies, which are extrapolated from a Gaussian smearing of 0.2 eV. Each energy had a search for lower electronic states. rev-vdW-DF2's also tested for a magnet, and the other methods have spin only where it found one. In a bond or a structure the slab's atoms are marked (s) and the layer's (l), and z is from the slab's highest atom under the layer alone. Atoms count as bonded within 1.22 times the sum of their covalent radii plus 0.1 Å, and hollows of different stacking aren't told apart. Wavenumbers are with the slab held still, so by the reduced mass the stretch of a bond to one of its atoms is too low, by up to about half where that atom is much the lighter. The layer is held still too, so the stretch of a heavy atom's bond to one of its light atoms can be several times too low. The layer's copies are spectators, and whatever the equation names is added to them. Every structure has that same count, which stay whole on the slab but are arranged anew, and its energy is taken against the layer alone, as its own search arranged it, which needn't be the lowest way. What is added can squeeze the spectators into the rest of a small cell, which can cost more than on a wide face at this coverage. Only a metal atom that is added, bare or in a complex, may bond to spectators, and not if one of its ligands is their like. Any other bond to one counts as another species, and so as another step. Whether such a layer would form, or last at a process's temperature, isn't tested here. Each reactant and product is at its lowest found, in a cell of its own with the whole layer. But Ru(C2H5)Cp(CO)2* was sought by landing the free molecule, so a lower form may lie behind a barrier. A path may pass through such a form, and the values still count from the given one.", "the_layer_alone_in_rev-vdW-DF2": {"copies_by_their_bonds": {"N to 3 Ru": 12}}, "search": "The learned potential PET-MAD began 32 scans, tried tops in 160 further arrangements of the spectators, and refined the lowest. DFT tried 2 of its lowest paths, and a lower one may exist. Moves between sites, of the spectators too, are taken to be faster than the step.", "known_errors": ["Against 15 barriers of small molecules on Ru, Rh, Ir and NiAl, derived from measurements (three are those of functionals that match molecular beams, one of them RPBE), the mean absolute error was 0.41 eV (46% of the mean size) in rev-vdW-DF2, 0.50 (55%) in r²SCAN+rVV10, 0.35 (39%) in optB88-vdW and 0.16 (18%) in RPBE. On average rev-vdW-DF2 put the 7 from the gas 0.56 eV (77%) too low, the 5 splittings on the surface 0.29 eV (31%) too low and the 3 recombinations 0.28 eV (22%) too high. In rev-vdW-DF2, 29 differences between them of over 0.2 eV (0.87 on average) were 58% off, and 86% had the right sign. So rev-vdW-DF2 missed our pass mark (0.2 eV and 25%, with differences under 50% off and 85% right in sign). RPBE met it. Trends between faces are barely tested. No measured case had a halogen, a precursor or a large ligand, or was on Mo or a silicide.", "In all 26 whole reactions that were checked against tabulated enthalpies (of metal halides, carbonyls and RuO₄), all four methods put the way from the gaseous precursor to the film too far uphill, by a mean 1.6 to 1.9 eV a molecule (47% to 57% of the mean size). Their spread doesn't show this error, and how it's shared among the steps is unknown.", "That check is of clean faces. Among spectators only two values were checked, water's binding among O on Ru and CO's barrier to burning among O on Rh (with 0.44 of a layer, against the measured 0.5), and the mean absolute error was 0.18 eV (20% of the mean size) in rev-vdW-DF2, 0.33 (37%) in r²SCAN+rVV10, 0.18 (21%) in optB88-vdW and 0.27 (30%) in RPBE. These are too few for a pass.", "A lower arrangement may exist. A fragment that is no step's reactant has seldom had such a start.", "Of 161 random states and tops on covered faces, a search twice as long from another seed found one lower by over 0.1 eV for 29 (18%), by 1.12 eV at most, and only a higher one for 25. It found one for 1 of the 2 that had none.", "In 14 random cases with no spin in the narrower cells, VASP's r²SCAN+rVV10 gave the saddles' heights over their two ends within 0.008 eV of this program's on average (1.0% of their mean size), and 0.04 eV at worst."], "outcome": "The top is a saddle that was converged on DFT's forces, with a negative curvature along its mode. DFT relaxations from its two sides gave the structures before and after it. Those could stop at 0.05 eV/Å, so either may be a shelf and no true minimum.", "top_above_the_reactants_eV": {"covered": {"rev-vdW-DF2": 1.91, "r²SCAN+rVV10": 2.11, "optB88-vdW": 1.81, "RPBE": 1.31, "range": "0.80 eV, 45% of their mean size (0.30 eV without RPBE)"}, "clean": {"r²SCAN+rVV10": 0.6, "optB88-vdW": 0.54, "RPBE": 0.68}}, "top_above_the_free_molecule_eV": {"covered": {"rev-vdW-DF2": -0.08, "r²SCAN+rVV10": -0.42, "optB88-vdW": -0.1, "RPBE": 2.24, "range": "2.66 eV, 375% of their mean size (0.34 eV without RPBE)", "signs": "differ, but only by RPBE's"}, "clean": {"rev-vdW-DF2": -2.25, "r²SCAN+rVV10": -2.71, "optB88-vdW": -2.11, "RPBE": 0.33}}, "rise_of_the_top_from_the_clean_face_eV": {"r²SCAN+rVV10": 2.29, "optB88-vdW": 2.0, "RPBE": 1.91, "signs": "agree"}, "entrance": "PET-MAD pressed the molecule through the layer onto the slab and lifted it off in several ways, and DFT relaxed only the highest point of the lowest one or two, with the height of its centre held and springs that keep its bonds from stretching far, which can raise it. A point whose layer then moved by over 0.8 Å is passed over, so the easiest way in may be lower. It lay 2.5 Å from the slab, and at -0.39 eV against the free molecule in rev-vdW-DF2. So no clear barrier over the gas was seen, but the potential may hide one further in.", "rates": {"about": "By transition-state theory, at kT/h over the highest in free energy of the top and the two sides, with no tunnelling, diffusion or count of equivalent paths. Where two fragments meet, a constant is per site, and is to be multiplied by both coverages. The adsorbate's atoms vibrate harmonically on a rigid slab, with imaginary modes and those under 50 cm⁻¹ raised to that, which understates the entropy of what is loosely bound. They leave out the layer's own vibrations and the entropy of its arrangements. The products apart have no energy here, so no rise to them is counted.", "°C": [200, 300, 400], "forward": {"rev-vdW-DF2_zero_point_change_to_the_top_eV": -0.17, "rev-vdW-DF2_prefactor_over_the_top_at_300_°C_per_s": "4.2e+14", "log10_rate_constant_per_s": {"rev-vdW-DF2": [-4.1, -0.7, 1.7], "r²SCAN+rVV10": [-6.3, -2.5, 0.2], "optB88-vdW": [-3.0, 0.2, 2.5], "RPBE": [2.3, 4.6, 6.2], "range": [8.6, 7.1, 6.0], "range_without_RPBE": [3.3, 2.7, 2.3]}}, "from_the_gas": {"about": "Of an ideal gas that is trapped at every collision, and then either leaves or takes this step, on 15 sites a nm². It assumes a free way to where the path begins, which may be a ready hole in the layer, so the real chance may be orders of magnitude lower.", "collisions_per_site_and_s_at_10_Pa": [5100.0, 4600.0, 4300.0], "log10_chance_per_collision_if_the_way_in_is_free": {"rev-vdW-DF2": [-2.7, -2.9, -3.0], "r²SCAN+rVV10": [0.0, -0.3, -0.6], "optB88-vdW": [-2.4, -2.7, -2.8], "RPBE": [-27.3, -23.2, -20.3], "range": [27.3, 22.9, 19.7], "range_without_RPBE": [2.7, 2.6, 2.4]}}}, "in_rev-vdW-DF2": {"apart": {"Ru(C2H5)Cp(CO)2*": "Ru to 3 Ru; C to 3 Ru; O to 1 Ru; C to 1 Ru"}, "along_the_path": {"before": {"eV_against_the_top_on_the_structures_mesh": -1.62, "parting_Ru1–C13_Å": 2.29, "bonded": "Ru to 3 Ru; C to 3 Ru (×2); O to 1 Ru (×2)"}, "top": {"eV_against_the_top_on_the_structures_mesh": 0.0, "parting_Ru1–C13_Å": 3.25, "bonded": "Ru to 3 Ru; C to 2 Ru; C to 3 Ru; O to 1 Ru"}, "after": {"eV_against_the_top_on_the_structures_mesh": -0.28, "parting_Ru1–C13_Å": 5.14, "bonded": "Ru to 3 Ru; C to 2 Ru; C to 3 Ru; O to 1 Ru"}}, "at_the_top": {"bonds_to_the_slab_Å": {"Ru1–Ru(s)": [2.55, 2.71, 2.83], "C19–Ru(s)": [2.02, 2.3], "C21–Ru(s)": [2.07, 2.38, 2.4], "O22–Ru(s)": [2.25]}, "own_bonds_Å": {"Ru1–C2": 2.1, "C2–C5": 1.53, "C9–C11": 1.4, "C11–C13": 1.43, "C13–C15": 1.41, "C9–C17": 1.43, "C15–C17": 1.42, "Ru1–C19": 2.02, "C19–O20": 1.23, "Ru1–C21": 1.93, "C21–O22": 1.25}, "bader_charge_e": -1.35, "bader_charges_e": {"Ru1": 0.56, "C2": -0.2, "C5": 0.01, "C9": -0.08, "C11": -0.06, "C13": -0.07, "C15": -0.06, "C17": -0.13, "C19": 0.52, "O20": -1.09, "C21": 0.41, "O22": -1.09}, "work_function_eV": {"the_layer_alone": 3.21, "with_it": 4.32}, "wavenumbers_cm-1": "48i 12 43 52 79 84 86 102 111 118 135 145 148 159 186 199 237 273 312 340 358 404 478 527 579 590 616 633 657 669 688 757 764 807 816 850 883 967 968 972 990 1003 1091 1118 1186 1229 1239 1248 1353 1398 1400 1415 1428 1434 1440 1517 2893 2915 2936 2966 2998 3068 3080 3097 3118 3127", "to_the_nearest_spectators_Å": ["C17–H(l) 1.91", "H3–H(l) 2.30", "H10–H(l) 2.57"], "structure_Å": "Ru1 0.00 0.00 2.08; C2 -0.38 -1.55 3.44; H3 -0.97 -2.33 2.93; H4 0.61 -1.97 3.72; C5 -1.12 -0.98 4.65; H6 -2.03 -0.42 4.36; H7 -0.49 -0.29 5.24; H8 -1.44 -1.78 5.34; C9 1.20 4.65 4.00; H10 1.92 5.47 3.99; C11 1.50 3.29 3.96; H12 2.49 2.84 3.94; C13 0.28 2.56 4.05; H14 0.20 1.48 4.20; C15 -0.79 3.48 4.13; H16 -1.84 3.24 4.23; C17 -0.23 4.79 4.10; H18 -0.77 5.72 4.24; C19 1.89 0.57 1.61; O20 2.43 0.21 2.65; C21 -1.41 1.20 1.53; O22 -2.47 1.64 2.05; Ru(s) -1.65 -0.64 0.02; Ru(s) 1.05 -0.65 -0.16; Ru(s) -0.33 1.72 -0.15; Ru(s) 2.35 1.72 0.01; Ru(s) -3.01 1.79 -0.13; H(l) -0.23 4.76 2.19; H(l) -0.27 -4.40 2.20; H(l) 1.06 7.13 2.22"}}, "notes": ["On the clean face, the reactants are still whole on both sides of the saddle, so it only changes how they're bound.", "The two faces' tops are bound in unlike ways, so their difference includes a change of path.", "In RPBE the reactant lies above the free molecule at this structure, so barriers and rates from that state mean little there."], "run_times": ["a search for a fragment's layers with the learned potential PET-MAD (162 atoms): 2,599 s on 16 vCPUs (AMD EPYC).", "anneals by molecular dynamics, and relaxations with a learned potential, and not DFT (124 atoms): 93 s on one shared H100.", "relaxations with a learned potential, and not DFT (124 atoms): 1 s on one shared H100.", "rev-vdW-DF2 relaxation of a slab in our DFT code, 4 runs (124 atoms): 105 to 121 s each on 16 vCPUs (AMD EPYC).", "rev-vdW-DF2 single point on a slab in our DFT code, with a search for lower electronic states, 3 runs (124 atoms): 83 to 1,520 s each on 16 vCPUs (AMD EPYC).", "a search for a fragment's poses with the learned potential PET-MAD (122 atoms): 853 s on 16 vCPUs (AMD EPYC).", "a search for a step's saddles with the learned potential PET-MAD, 3 runs (122 to 146 atoms): 2,465 to 5,759 s each on 16 vCPUs (AMD EPYC, Intel Xeon).", "a search for a fragment's poses among spectators with the learned potential PET-MAD (146 atoms): 1,532 s on 16 vCPUs (AMD EPYC).", "rev-vdW-DF2 search for a saddle and its ends in our DFT code, with the learned potential PET-MAD choosing the steps (146 atoms): 3,547 s on 16 vCPUs (AMD EPYC).", "r²SCAN+rVV10 single point on a slab in our DFT code, with a search for lower electronic states, 2 runs (124 to 146 atoms): 346 to 439 s each on 16 vCPUs (AMD EPYC).", "optB88-vdW single point on a slab in our DFT code, with a search for lower electronic states, 2 runs (124 to 146 atoms): 118 to 150 s each on 16 vCPUs (AMD EPYC).", "RPBE single point on a slab in our DFT code, with a search for lower electronic states, 2 runs (124 to 146 atoms): 104 to 127 s each on 16 vCPUs (AMD EPYC).", "a run of our DFT code that needed more memory (146 atoms): 412 s on 16 vCPUs (AMD EPYC).", "rev-vdW-DF2 single point on a slab in our DFT code, with a search for lower electronic states (146 atoms): 372 s on 32 vCPUs (AMD EPYC).", "rev-vdW-DF2 force constants of an adsorbate by finite differences in our DFT code, 4 runs (146 atoms): 1,246 to 2,295 s each on 16 vCPUs (AMD EPYC, Intel Xeon)."]}